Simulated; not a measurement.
{"formula": "Ti2ON2", "space_group": "P1", "property": "relaxed structure and formation energy", "method": {"name": "r²SCAN", "program": "dft", "known_error": "On compounds other than oxides and halides in our tests, it missed measured formation enthalpies by 0.06 eV per atom and volumes by 1.6% on average. Its competing phases and elements may have used any of our builds. Put on one zero, their energies agreed within 0.13 meV per atom in nine of ten, but about one magnetic run in fifty ended in another state."}, "notes": ["A learned potential took the relaxation's first steps, and DFT finished it. No distortion of lower symmetry was looked for, except any that an order of spins or orbitals brings, so the crystal may be unstable against one.", "The hull is built from a list of measured and predicted phases of these elements, in the same method. Most of those were relaxed by a learned potential and then loosely by DFT, which in a few left the potential's cell as it was.", "In our tests the cohesive energies of 22 transition metals missed by 0.4 eV per atom on average, and a compound carries its elements' errors in proportion.", "A label such as Ti1 counts that element's sites, in the structure's order.", "The formation energy is relative to ω-Ti (lower in r²SCAN than its usual form), O₂ molecules and N₂ molecules.", "The gap in r²SCAN is typically 20 to 30% too narrow, by our tests."], "values": {"formation_energy_eV_per_atom": -2.126, "energy_above_hull_meV_per_atom": 66, "cohesive_energy_eV_per_atom": 6.48, "band_gap_eV": 1.28, "gap_is_direct": true, "least_direct_gap_eV": 1.28, "density_g_per_cm3": 4.43, "volume_Å3_per_atom": 10.48, "magnetic_order": "none", "dimensions_of_bonding": 3, "is_polar": true, "nearest_neighbours_Å": {"Ti–N": 1.9, "Ti–O": 1.97}, "neighbours": {"Ti1, Ti4 and Ti13": "3 N at 1.90 to 2.04 Å and 3 O at 2.00 to 2.17 Å", "Ti2, Ti5 and Ti16": "4 N at 1.98 to 2.08 Å and 2 O at 1.99 to 2.04 Å", "Ti3, Ti7, Ti10, Ti12 and Ti14": "5 N at 1.93 to 2.09 Å and 1 O at 2.06 to 2.18 Å", "Ti6 and Ti9": "4 N at 1.92 to 2.06 Å and 2 O at 2.10 to 2.15 Å", "Ti8 and Ti15": "3 N at 1.94 to 2.08 Å and 3 O at 1.97 to 2.09 Å", "Ti11": "4 N (3 at 2.02 and 1 at 2.03 Å) and 2 O at 2.03 Å", "O1, O2, O3, O4, O5, O6, O7 and O8": "4 Ti at 1.97 to 2.18 Å", "N1, N2, N3, N4, N5, N6, N7, N9, N10, N11, N12, N13, N14, N15 and N16": "4 Ti at 1.90 to 2.09 Å", "N8": "4 Ti at 1.95 to 2.03 Å"}, "shortest_distances_of_other_pairs_Å": {"Ti–Ti": 2.93}, "lowest_mixture_of_other_formulas": [{"formula": "Ti8N9", "space_group": "P-1", "share_of_atoms": 0.637, "formation_energy_eV_per_atom": -1.872, "structure_is_from": "our own calculations"}, {"formula": "TiO2", "space_group": "I4_1/amd", "share_of_atoms": 0.3, "formation_energy_eV_per_atom": -3.326, "structure_is_from": "the Materials Project"}, {"formula": "N2", "space_group": "Pa-3", "share_of_atoms": 0.062, "formation_energy_eV_per_atom": -0.016, "structure_is_from": "the Materials Project"}], "energy_above_that_mixture_meV_per_atom": 66}, "structure": {"cell": {"a": 8.163, "b": 8.16, "c": 8.164, "alpha": 109.48, "beta": 109.38, "gamma": 109.48}, "sites": [["Ti", "1a", 0, 0, 0], ["Ti", "1a", 0.0029, 0.5014, 0.4905], ["Ti", "1a", 0.0458, 0.8, 0.3292], ["Ti", "1a", 0.2162, 0.749, 0.0473], ["Ti", "1a", 0.2501, 0.5346, 0.2807], ["Ti", "1a", 0.2568, 0.0363, 0.7674], ["Ti", "1a", 0.289, 0.3364, 0.5286], ["Ti", "1a", 0.4625, 0.2825, 0.2281], ["Ti", "1a", 0.5016, 0.5753, 0.0639], ["Ti", "1a", 0.5055, 0.0802, 0.5754], ["Ti", "1a", 0.5449, 0.7891, 0.8224], ["Ti", "1a", 0.7057, 0.2402, 0.0259], ["Ti", "1a", 0.7513, 0.5372, 0.7935], ["Ti", "1a", 0.7653, 0.0527, 0.2964], ["Ti", "1a", 0.7907, 0.8293, 0.5219], ["Ti", "1a", 0.9626, 0.2914, 0.7444], ["O", "1a", 0.0227, 0.0837, 0.7922], ["O", "1a", 0.2661, -0.0004, 0.0188], ["O", "1a", 0.4721, 0.8138, 0.0403], ["O", "1a", 0.5289, 0.3085, 0.5094], ["O", "1a", 0.5287, 0.5813, 0.3365], ["O", "1a", 0.7401, 0.7625, 0.7272], ["O", "1a", 0.9803, 0.4957, 0.2324], ["O", "1a", 0.9812, 0.5431, 0.7361], ["N", "1a", 0.0183, 0.7648, 0.5567], ["N", "1a", 0.028, 0.2658, 0.518], ["N", "1a", 0.2068, 0.2648, 0.2406], ["N", "1a", 0.213, 0.4903, 0.0058], ["N", "1a", 0.2429, 0.0795, 0.5471], ["N", "1a", 0.2921, 0.5911, 0.5544], ["N", "1a", 0.3017, 0.8137, 0.3179], ["N", "1a", 0.4776, 0.9911, 0.7707], ["N", "1a", 0.483, 0.3134, 0.0091], ["N", "1a", 0.5215, 0.5344, 0.8228], ["N", "1a", 0.7058, 0.0287, 0.5096], ["N", "1a", 0.7123, 0.2758, 0.2925], ["N", "1a", 0.7642, 0.3199, 0.8344], ["N", "1a", 0.7863, 0.7991, 0.2686], ["N", "1a", 0.7993, 0.045, 0.052], ["N", "1a", 0.9778, 0.7759, 0.0514]], "relaxed_in": "r²SCAN", "before_relaxation": {"source": "a calculated one from the Materials Project", "space_group": "P1", "cell": {"a": 8.215, "b": 8.219, "c": 8.227, "alpha": 109.49, "beta": 109.45, "gamma": 109.4}, "sites": [["Ti", "1a", 0, 0, 0], ["Ti", "1a", 0.0036, 0.5022, 0.4904], ["Ti", "1a", 0.0462, 0.8008, 0.3302], ["Ti", "1a", 0.2144, 0.7485, 0.0476], ["Ti", "1a", 0.2509, 0.5366, 0.2813], ["Ti", "1a", 0.2577, 0.0374, 0.7672], ["Ti", "1a", 0.2897, 0.3384, 0.5288], ["Ti", "1a", 0.461, 0.283, 0.2266], ["Ti", "1a", 0.5017, 0.5774, 0.0653], ["Ti", "1a", 0.5057, 0.0823, 0.5762], ["Ti", "1a", 0.5451, 0.7895, 0.8237], ["Ti", "1a", 0.7049, 0.2401, 0.0261], ["Ti", "1a", 0.7513, 0.5383, 0.793], ["Ti", "1a", 0.7659, 0.0551, 0.2975], ["Ti", "1a", 0.7923, 0.8314, 0.5224], ["Ti", "1a", 0.9617, 0.292, 0.7446], ["O", "1a", 0.0232, 0.0849, 0.7925], ["O", "1a", 0.2654, 0.0001, 0.0199], ["O", "1a", 0.4698, 0.8124, 0.0392], ["O", "1a", 0.5285, 0.3091, 0.5082], ["O", "1a", 0.5298, 0.5829, 0.3367], ["O", "1a", 0.7407, 0.7639, 0.7277], ["O", "1a", 0.9795, 0.4964, 0.232], ["O", "1a", 0.9824, 0.5449, 0.7369], ["N", "1a", 0.0189, 0.7656, 0.5573], ["N", "1a", 0.0285, 0.2668, 0.5183], ["N", "1a", 0.2055, 0.2665, 0.2403], ["N", "1a", 0.2118, 0.49, 0.007], ["N", "1a", 0.2425, 0.0812, 0.5473], ["N", "1a", 0.2927, 0.5933, 0.556], ["N", "1a", 0.3022, 0.8151, 0.3192], ["N", "1a", 0.4775, 0.9907, 0.7698], ["N", "1a", 0.482, 0.3136, 0.0075], ["N", "1a", 0.522, 0.5345, 0.8233], ["N", "1a", 0.7051, 0.0299, 0.5098], ["N", "1a", 0.7114, 0.2769, 0.2929], ["N", "1a", 0.7641, 0.3209, 0.8349], ["N", "1a", 0.7869, 0.8009, 0.269], ["N", "1a", 0.7991, 0.0457, 0.0539], ["N", "1a", 0.9766, 0.7763, 0.0521]]}}, "notes_on_the_results": {"notes": ["Through its 1 to 3 O and 3 to 5 N, each Ti shares edges with 6 Ti, and corners with 6 Ti (Ti–N/O–Ti 121 to 134°).", "Another structure of this formula, one from the Materials Project in space group P1 too but with its atoms arranged differently, lies 7 meV per atom below the crystal. That structure has a formation energy of −2.133 eV per atom and 10.5 Å³ per atom, and is listed with 40 atoms in its primitive cell. On its own mesh of k-points, that structure's gap is 1.3 eV in r²SCAN.", "The TiO₂ in the mixture lies 14 meV per atom below its usual form, which is in space group P4_2/mnm (COD 9001681).", "No lower state came from starting with parallel or opposed spins.", "The band gap is direct, at Γ. The valence bands are as high at a point near k = (0.12, 0.17, −0.17), to within 0.01 eV. Here k is in the reciprocal axes of the conventional cell."]}, "run_times": {"relaxation_and_ground_state": ["The learned potential PET-MAD, first guess at the structure, which DFT may not use (40 atoms): 19 s on 4 vCPUs (AMD EPYC).", "r²SCAN single point, 4 runs (40 atoms): from 22 s (3×3×3 k-mesh, spin-polarised) to 71 s (96 k-points) on 16 vCPUs, summing to 2.5 min.", "r²SCAN relaxation (40 atoms, 3×3×3 k-mesh, 5 steps): 34 s on 16 vCPUs (Intel Xeon).", "r²SCAN single point with band energies, 2 runs (40 atoms, 3×3×3 k-mesh): 37 s (bands at 38 k-points) and 67 s (bands at 120 k-points) on 16 vCPUs (Intel Xeon).", "Together these used 77 vCPU-minutes."]}}